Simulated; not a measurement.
{"formula": "MgAu2(SO4)4", "space_group": "Fdd2", "property": "Pockels effect", "method": {"name": "r²SCAN perturbation theory for χ⁽²⁾, the Raman tensors, the Born charges and the vibrations at Γ, in a clamped cell at 0 K and at low optical frequency", "program": "The DFT code, with our own scripts for combining those by Veithen, Gonze and Ghosez's formula", "known_error": "In our tests on ten bulk crystals with gaps over 1.5 eV in r²SCAN, a main entry was typically 16% from the measured one and 0.6 to 1.3 times it, but three or four times off against films of AlN and GaN, and other entries were rougher."}, "notes": ["r is in Voigt's notation, with x, y and z along a, b and c. Symmetry gives the entries that aren't listed, and all change sign in the inverted crystal.", "Each largest value is over all polarisations of the light and directions of the field. The field's sense, which isn't given, is the one that makes r positive, and its parts' signs follow that.", "A field E changes the refractive index n by −n³rE/2.", "The values leave out spin–orbit coupling.", "The remaining notes are on the crystal's structure and ground state.", "In our tests on compounds of Rh, Ir, Pd, Pt or Au with oxygen or a halogen, the gap in r²SCAN was typically 30 to 50% narrower than HSE06's, which may itself be too wide."], "structure": {"cell": {"a": 14.515, "b": 16.761, "c": 10.364}, "sites": [["Mg", "8a", 0, 0, 0.0002], ["Au", "16b", 0.0946, 0.1222, 0.5499], ["S", "16b", 0.0565, 0.1272, 0.2594], ["S", "16b", 0.1122, 0.3798, 0.0949], ["O", "16b", 0.0283, 0.3257, 0.0711], ["O", "16b", 0.0298, 0.3228, 0.7782], ["O", "16b", 0.0492, 0.074, 0.1505], ["O", "16b", 0.0626, 0.0756, 0.8713], ["O", "16b", 0.0665, 0.0732, 0.3767], ["O", "16b", 0.0939, 0.4414, 0.1867], ["O", "16b", 0.1215, 0.1741, 0.7176], ["O", "16b", 0.1191, 0.434, 0.5034]], "relaxed_in": "r²SCAN", "starting_structure": "a calculated one from the Materials Project"}, "values": {"largest_r_pm_per_V": 1.14, "largest_n3r_pm_per_V": 8.16, "largest_n3r_over_the_permittivity_along_the_field_pm_per_V": 1.24, "of_the_largest_r": {"light_polarised": "along a", "field": "along c", "electrons_part_pm_per_V": 0.52, "ions_part_pm_per_V": 0.62, "clamped_permittivity_along_the_field": 6.6, "vibrations_that_give_most": [{"frequency_cm-1": 287, "part_pm_per_V": 1.25, "kinetic_energy": "87% on O"}, {"frequency_cm-1": 921, "part_pm_per_V": -0.7, "kinetic_energy": "84% on O and 15% on S"}]}, "r_pm_per_V": {"r13": -1.14, "r33": -0.92, "r51": -0.33, "r23": -0.28, "r42": 0.26}, "electrons_parts_pm_per_V": {"r13": -0.52, "r33": -0.35, "r51": -0.55, "r23": -0.06, "r42": -0.04}, "ions_parts_pm_per_V": {"r13": -0.62, "r33": -0.57, "r51": 0.22, "r23": -0.22, "r42": 0.3}, "refractive_indices_for_light_polarised": {"along a": 1.928, "along b": 1.535, "along c": 1.882}}, "ground_state": {"method": "r²SCAN", "program": "dft", "energy_above_hull_meV_per_atom": 0, "magnetic_order": "none"}, "notes_on_the_results": {"notes": ["The electrons' response keeps r²SCAN's own gap, which is about 2.3 eV on its k-mesh, though a mesh can miss the band edges. The cell is clamped, as above its acoustic resonances, so the part that a piezoelectric strain adds is left out.", "The product n³r is largest for about the same light and field as r.", "The ratio of n³r to the clamped permittivity along the field is largest for about the same light and field as r."]}, "run_times": {"this_property": ["r²SCAN DFPT Raman tensors and χ⁽²⁾ with their ground state (46 atoms, 3×3×3 k-mesh, further k-points of its own for the field's response): 2.3 min on 16 vCPUs (AMD EPYC).", "r²SCAN DFPT Γ-point phonons, permittivity and Born charges with their ground state (46 atoms, 3×3×3 k-mesh, further k-points of its own for the field's response): 3.6 min on 16 vCPUs (AMD EPYC).", "Together these used 94 vCPU-minutes."]}}